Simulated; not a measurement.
{"material": "amorphous Sc₂Si₂O₇ on monolayer MoS₂", "family": "amorphous insulators on monolayer channels", "design": {"channel": "MoS2", "host": "Si", "guest": "Sc", "share": 0.5, "nitrogen": 0}, "what": "one periodic stack of amorphous Sc₂Si₂O₇ and monolayer MoS₂, with two interfaces", "formula": "Mo12Sc22H8O81S24Si22", "method": "A stack is periodic, with one perfect trigonal prismatic sheet of 12 formula units between the two faces of a film of the insulator. The film was melted and quenched alone by the learned potential PET-MAD, with every mass set to 25 u, and four hydrogens on each face, which extra anions balance (two H₂O in an oxide). Restraints kept it within 21 Å, the anions apart, and each hydrogen on an anion near its face. That potential, with D3's dispersion, laid the sheet on the film and set the stack's height. Then r²SCAN+rVV10 relaxed its atoms for up to about eight steps at Γ, and r²SCAN at one other k-point lined up the sheet and the film's middle by the potentials at their atoms. The insulator's edges are medians over 6 cells of the glass alone, which PET-MAD quenched and r²SCAN relaxed. They are from PBE0 with 1/ε∞ of exact exchange, in one snapshot of PET-MAD's zero-point and 300 K vibrations. The sheet is cut from the 2H crystal, as r²SCAN+rVV10 relaxes that. Its edges are the free sheet's in HSE06, each moved as spin–orbit coupling moves r²SCAN's. The code is our DFT code, but for the crystal, the spin–orbit shifts and the glass's ε∞, which are VASP's.", "check_against_measurements": {"summary": "This method failed its check, against 20 barriers for holes by photoemission on MoS₂ and WS₂ of one or more layers. A change of insulator was 1.31 eV off (root mean square), where 0.5 was allowed and predicting no change gives 1.28. The values were 1.0 eV off, and the worst, one each of TiO₂ and ZnO, 2.5 eV. Three changes of channel on silica were 0.95 eV off, against 0.57. Six conduction edges by internal photoemission were from 0.4 eV too low to 1.4 eV too high. These figures are from before hydrogen was tethered to the anions in the melt. The channel's gap, which the barrier for electrons subtracts, is unchecked, as are the density, the permittivity and the bonds.", "properties": {}}, "caveats": ["The barriers rest on the dipoles of the film's faces, which the potential and the assumed amount of hydrogen set, and the standard errors leave that out. The potential feels no long-range field, and nothing keeps a film unpolarised. So a stack's barriers are for the film's middle, between faces whose own can differ by 2 eV. An insulator that is grown on a sheet may meet it quite differently, and its screening of the sheet's gap isn't included.", "A stack has a gap if r²SCAN gives it over 0.3 eV at its one k-point. The others are averaged in, and the mean is unsound if they are the majority.", "By our own rule, a cell is partly crystallised if its cations' strongest Bragg peak is over half a perfect crystal's. Glassy ones have 0.15 to 0.4 of it, and some lie between.", "The hybrid's gaps of these glasses can miss those of real films by about 2 eV either way. Silica's is 9.9 eV against a measured 8.9 (Afanas'ev and Stesmans, 2000).", "The quick quench leaves defects in some films, such as molecules of water, or silicon with under four anions."], "against_photoemission": "This very pair wasn't compared. In the check's SiO₂ on monolayer MoS₂, the insulator's conduction edge over the channel's valence edge is 1.41 eV above one group's measured value. In the check's SiO₂ on multilayer MoS₂, the insulator's conduction edge over the channel's valence edge is 0.97 eV above one group's measured value. This design may miss by another amount.", "this_stack": {"electron_barrier_ev": 2.17, "hole_barrier_ev": 3.204, "r2scan_gap_at_one_k_point_ev": 2.121}, "mean_of_all_stacks": {"electron_barrier_ev": 2.617, "hole_barrier_ev": 2.756, "percent_with_a_gap": 100.0}, "partly_crystallised": false, "strongest_bragg_peak_of_the_cations": 0.189, "closest_pair_across_without_hydrogen": {"atoms": "S–O", "angstrom": 3.03}, "hydrogens_on_no_anion": 0, "quench_ps": 14.1, "structure_from_learned_potential": {"lattice_angstrom": [[11.0, 0.0, 0.0], [-5.5, 9.526, 0.0], [0.0, 0.0, 25.197]], "sites_fractional": [["Mo", 0.1671, 0.6708, 0.0596], ["S", 0.8328, 0.338, 0.9986], ["S", 0.8327, 0.3369, 0.1206], ["Mo", 0.3332, 0.004, 0.0598], ["S", 0.9992, 0.671, 0.9983], ["S", 0.0004, 0.6717, 0.1213], ["Mo", 0.1664, 0.1711, 0.0599], ["S", 0.8327, 0.8375, 0.9991], ["S", 0.8332, 0.8381, 0.122], ["Mo", 0.3333, 0.5041, 0.0597], ["S", 0.9998, 0.1705, 0.998], ["S", 0.0004, 0.1718, 0.1215], ["Mo", 0.4992, 0.8365, 0.06], ["S", 0.1672, 0.5042, 0.9978], ["S", 0.1672, 0.5046, 0.1213], ["Mo", 0.4989, 0.337, 0.0608], ["S", 0.1663, 0.0046, 0.9983], ["S", 0.1666, 0.0049, 0.1216], ["Mo", 0.6655, 0.6702, 0.0603], ["S", 0.3334, 0.337, 0.9984], ["S", 0.3321, 0.3378, 0.1218], ["Mo", 0.8331, 0.0046, 0.0601], ["S", 0.5002, 0.6707, 0.9983], ["S", 0.4987, 0.6704, 0.1218], ["Mo", 0.6653, 0.1696, 0.0599], ["S", 0.3337, 0.8376, 0.9981], ["S", 0.3329, 0.8372, 0.1215], ["Mo", 0.8324, 0.5046, 0.0601], ["S", 0.5003, 0.1723, 0.9988], ["S", 0.4994, 0.1702, 0.122], ["Mo", 0.9999, 0.838, 0.0601], ["S", 0.6645, 0.5026, 0.999], ["S", 0.6662, 0.5042, 0.1223], ["Mo", 0.001, 0.3376, 0.0595], ["S", 0.6655, 0.0032, 0.9985], ["S", 0.6656, 0.0035, 0.1216], ["Si", 0.2635, 0.8556, 0.5441], ["Si", 0.4404, 0.0981, 0.4703], ["O", 0.4505, 0.801, 0.7568], ["Sc", 0.1368, 0.9775, 0.651], ["O", 0.1784, 0.5166, 0.7375], ["O", 0.5, 0.4878, 0.5658], ["O", 0.9202, 0.9965, 0.5181], ["Si", 0.455, 0.7351, 0.8154], ["O", 0.2663, 0.8609, 0.8052], ["Sc", 0.2881, 0.3185, 0.589], ["O", 0.8006, 0.3878, 0.695], ["Sc", 0.5262, 0.1183, 0.6286], ["Si", 0.8833, 0.6368, 0.7667], ["Sc", 0.3133, 0.7028, 0.4501], ["O", 0.2048, 0.6944, 0.5283], ["Sc", 0.7011, 0.8573, 0.4826], ["O", 0.201, 0.4855, 0.4685], ["O", 0.5097, 0.3544, 0.7267], ["O", 0.7541, 0.9622, 0.7719], ["O", 0.7077, 0.2705, 0.6008], ["O", 0.3542, 0.64, 0.3761], ["O", 0.943, 0.1162, 0.3488], ["O", 0.3412, 0.9313, 0.4865], ["Sc", 0.072, 0.4751, 0.5406], ["Sc", 0.4961, 0.3842, 0.5], ["O", 0.2942, 0.6039, 0.8288], ["O", 0.8429, 0.5904, 0.3882], ["O", 0.7911, 0.1731, 0.8892], ["O", 0.4833, 0.8696, 0.8547], ["O", 0.3948, 0.9158, 0.3765], ["O", 0.7883, 0.4664, 0.2969], ["Sc", 0.2267, 0.7514, 0.738], ["O", 0.7481, 0.4958, 0.7908], ["O", 0.0325, 0.1014, 0.7964], ["O", 0.6771, 0.054, 0.3552], ["Si", 0.9839, 0.1321, 0.6523], ["O", 0.4906, 0.7248, 0.5835], ["O", 0.8674, 0.2842, 0.4032], ["Si", 0.2375, 0.3604, 0.4579], ["Sc", 0.9552, 0.8446, 0.5414], ["O", 0.1511, 0.708, 0.4125], ["O", 0.9505, 0.2581, 0.5252], ["O", 0.9878, 0.4665, 0.6156], ["O", 0.0136, 0.2734, 0.6841], ["Sc", 0.1935, 0.4771, 0.6583], ["Si", 0.3998, 0.9543, 0.8409], ["O", 0.9388, 0.8098, 0.6198], ["Sc", 0.8664, 0.1403, 0.8246], ["O", 0.7155, 0.7392, 0.5398], ["Si", 0.8406, 0.1819, 0.3512], ["O", 0.7758, 0.2102, 0.7694], ["O", 0.5274, 0.3427, 0.8686], ["O", 0.5815, 0.4913, 0.3478], ["O", 0.5216, 0.1839, 0.3425], ["O", 0.1987, 0.8758, 0.6907], ["O", 0.2383, 0.1634, 0.727], ["Si", 0.8089, 0.6763, 0.6487], ["O", 0.3147, 0.7218, 0.2595], ["O", 0.5798, 0.1189, 0.4375], ["O", 0.0422, 0.5249, 0.3312], ["O", 0.2649, 0.3622, 0.7922], ["O", 0.1118, 0.1474, 0.6143], ["O", 0.277, 0.1537, 0.8322], ["O", 0.1524, 0.8387, 0.3215], ["O", 0.2282, 0.2022, 0.3388], ["O", 0.3936, 0.9079, 0.5871], ["Si", 0.5888, 0.6531, 0.5825], ["Si", 0.3722, 0.2832, 0.6917], ["O", 0.8587, 0.271, 0.2978], ["O", 0.3947, 0.4211, 0.4276], ["O", 0.8384, 0.6926, 0.7119], ["Sc", 0.8967, 0.9124, 0.7608], ["O", 0.3479, 0.1289, 0.428], ["Si", 0.747, 0.5622, 0.3321], ["Si", 0.5394, 0.0646, 0.3722], ["Sc", 0.7883, 0.25, 0.4794], ["O", 0.7547, 0.6695, 0.8982], ["Si", 0.9201, 0.4376, 0.2879], ["O", 0.8244, 0.9612, 0.8821], ["Sc", 0.4194, 0.2805, 0.365], ["O", 0.6729, 0.5022, 0.4668], ["O", 0.1645, 0.916, 0.5632], ["O", 0.965, 0.002, 0.689], ["O", 0.5485, 0.1241, 0.7034], ["Si", 0.1951, 0.4611, 0.7965], ["Si", 0.0861, 0.1294, 0.3751], ["O", 0.3825, 0.0403, 0.8922], ["O", 0.7919, 0.714, 0.3066], ["O", 0.9157, 0.4535, 0.4851], ["O", 0.4986, 0.1198, 0.8108], ["Sc", 0.6147, 0.9904, 0.7313], ["Si", 0.8689, 0.0974, 0.5457], ["Si", 0.4383, 0.8054, 0.6236], ["O", 0.7294, 0.7423, 0.4224], ["Si", 0.8236, 0.4115, 0.6311], ["O", 0.3275, 0.394, 0.6671], ["Sc", 0.5141, 0.6219, 0.3958], ["O", 0.7916, 0.5389, 0.6186], ["O", 0.0559, 0.9773, 0.3941], ["Si", 0.1995, 0.1928, 0.7874], ["Si", 0.4256, 0.1824, 0.8554], ["Si", 0.7964, 0.6467, 0.4428], ["O", 0.3733, 0.1915, 0.6385], ["O", 0.5563, 0.6712, 0.822], ["O", 0.6619, 0.6753, 0.64], ["O", 0.9128, 0.7678, 0.8037], ["O", 0.0088, 0.6053, 0.7538], ["O", 0.3051, 0.6939, 0.6573], ["O", 0.5671, 0.9337, 0.6538], ["O", 0.5075, 0.7382, 0.461], ["Sc", 0.2495, 0.7103, 0.3284], ["Sc", 0.9836, 0.5152, 0.4108], ["Sc", 0.9494, 0.3818, 0.7402], ["O", 0.2759, 0.2959, 0.5091], ["O", 0.8543, 0.0837, 0.6098], ["O", 0.1144, 0.2377, 0.4244], ["Sc", 0.6361, 0.2876, 0.7531], ["O", 0.0319, 0.3611, 0.8133], ["Sc", 0.6324, 0.5476, 0.843], ["O", 0.2068, 0.4406, 0.5831], ["O", 0.4975, 0.2052, 0.5191], ["O", 0.935, 0.7344, 0.4775], ["O", 0.7185, 0.0422, 0.5137], ["Sc", 0.1914, 0.9106, 0.3966], ["O", 0.9846, 0.4844, 0.2292], ["H", 0.9261, 0.4302, 0.1998], ["H", 0.1749, 0.8985, 0.291], ["H", 0.306, 0.7023, 0.2223], ["H", 0.8814, 0.7917, 0.3172], ["H", 0.7628, 0.9724, 0.9065], ["H", 0.7772, 0.2518, 0.8938], ["H", 0.7967, 0.8614, 0.8824], ["H", 0.8521, 0.6957, 0.8958]]}, "structure_after_r2scan": {"lattice_angstrom": [[11.0, 0.0, 0.0], [-5.5, 9.526, 0.0], [0.0, 0.0, 25.197]], "sites_fractional": [["Mo", 0.1649, 0.6394, 0.0607], ["S", 0.8316, 0.3071, 0.9998], ["S", 0.8325, 0.3059, 0.1228], ["Mo", 0.3321, 0.9731, 0.061], ["S", 0.9974, 0.6392, 0.9988], ["S", 0.9997, 0.6421, 0.1226], ["Mo", 0.1649, 0.1395, 0.061], ["S", 0.831, 0.8056, 0.9991], ["S", 0.8327, 0.807, 0.1231], ["Mo", 0.3319, 0.4728, 0.061], ["S", 0.9984, 0.1393, 0.9986], ["S", 0.9985, 0.1397, 0.1229], ["Mo", 0.4985, 0.8058, 0.0609], ["S", 0.1657, 0.473, 0.9987], ["S", 0.1656, 0.4734, 0.1228], ["Mo", 0.4988, 0.306, 0.0623], ["S", 0.1661, 0.9738, 0.9987], ["S", 0.1654, 0.9733, 0.123], ["Mo", 0.6652, 0.6395, 0.0615], ["S", 0.3329, 0.3059, 0.9993], ["S", 0.3308, 0.306, 0.1234], ["Mo", 0.8319, 0.9729, 0.061], ["S", 0.4991, 0.6392, 0.999], ["S", 0.4979, 0.6393, 0.1232], ["Mo", 0.6648, 0.139, 0.0614], ["S", 0.332, 0.8066, 0.9988], ["S", 0.3317, 0.8058, 0.1227], ["Mo", 0.8319, 0.4736, 0.0617], ["S", 0.4995, 0.1409, 0.9999], ["S", 0.4982, 0.1384, 0.1237], ["Mo", 0.999, 0.8073, 0.0607], ["S", 0.6641, 0.4714, 0.0004], ["S", 0.6657, 0.4736, 0.1241], ["Mo", 0.9994, 0.3064, 0.0608], ["S", 0.6645, 0.9724, 0.9991], ["S", 0.665, 0.972, 0.1231], ["Si", 0.2649, 0.8693, 0.5448], ["Si", 0.4416, 0.1128, 0.4708], ["O", 0.444, 0.8017, 0.7584], ["Sc", 0.1365, 0.9894, 0.6548], ["O", 0.1816, 0.5216, 0.7397], ["O", 0.4991, 0.5042, 0.5664], ["O", 0.9212, 0.0123, 0.5177], ["Si", 0.46, 0.7289, 0.8132], ["O", 0.2407, 0.8135, 0.816], ["Sc", 0.2859, 0.3279, 0.5894], ["O", 0.8056, 0.4037, 0.6945], ["Sc", 0.5324, 0.135, 0.6278], ["Si", 0.896, 0.6619, 0.7656], ["Sc", 0.3156, 0.7166, 0.4508], ["O", 0.2059, 0.7084, 0.5284], ["Sc", 0.7028, 0.8714, 0.4824], ["O", 0.2041, 0.4997, 0.4692], ["O", 0.5047, 0.3717, 0.7288], ["O", 0.7456, 0.9851, 0.7727], ["O", 0.7149, 0.2882, 0.5989], ["O", 0.3543, 0.6522, 0.3768], ["O", 0.9426, 0.1258, 0.3509], ["O", 0.3441, 0.9462, 0.4875], ["Sc", 0.074, 0.4894, 0.541], ["Sc", 0.4994, 0.4012, 0.5012], ["O", 0.3093, 0.5904, 0.8306], ["O", 0.8458, 0.6043, 0.3885], ["O", 0.7675, 0.1671, 0.8873], ["O", 0.4813, 0.8474, 0.8588], ["O", 0.3959, 0.9278, 0.3781], ["O", 0.7896, 0.4743, 0.2986], ["Sc", 0.2266, 0.7548, 0.7393], ["O", 0.7586, 0.5197, 0.7865], ["O", 0.0271, 0.1034, 0.7944], ["O", 0.6771, 0.0642, 0.3566], ["Si", 0.9797, 0.1414, 0.6531], ["O", 0.4924, 0.7422, 0.5866], ["O", 0.8669, 0.2957, 0.4044], ["Si", 0.2401, 0.3744, 0.4583], ["Sc", 0.9592, 0.8624, 0.5417], ["O", 0.153, 0.7209, 0.4125], ["O", 0.9501, 0.2727, 0.5259], ["O", 0.9926, 0.4832, 0.6158], ["O", 0.011, 0.2839, 0.6845], ["Sc", 0.1907, 0.4872, 0.6586], ["Si", 0.3851, 0.9167, 0.8438], ["O", 0.9417, 0.8259, 0.6198], ["Sc", 0.8641, 0.1553, 0.8253], ["O", 0.7152, 0.7547, 0.5406], ["Si", 0.8408, 0.1922, 0.353], ["O", 0.7751, 0.2361, 0.7737], ["O", 0.5456, 0.3085, 0.8369], ["O", 0.5846, 0.5043, 0.3488], ["O", 0.5221, 0.1946, 0.3425], ["O", 0.199, 0.8889, 0.6957], ["O", 0.2334, 0.1674, 0.722], ["Si", 0.8121, 0.6924, 0.6484], ["O", 0.3327, 0.751, 0.2624], ["O", 0.5807, 0.1338, 0.4378], ["O", 0.0447, 0.537, 0.3312], ["O", 0.263, 0.3538, 0.792], ["O", 0.1094, 0.157, 0.6157], ["O", 0.2747, 0.1336, 0.8228], ["O", 0.1543, 0.8521, 0.3216], ["O", 0.2282, 0.2119, 0.3401], ["O", 0.3927, 0.92, 0.5884], ["Si", 0.5893, 0.6691, 0.5837], ["Si", 0.3727, 0.2971, 0.6908], ["O", 0.8608, 0.2804, 0.2993], ["O", 0.397, 0.4352, 0.428], ["O", 0.8432, 0.7108, 0.7113], ["Sc", 0.877, 0.9177, 0.7606], ["O", 0.3495, 0.1427, 0.4282], ["Si", 0.7493, 0.5731, 0.3323], ["Si", 0.5401, 0.0765, 0.373], ["Sc", 0.7866, 0.2656, 0.4812], ["O", 0.7256, 0.6105, 0.8923], ["Si", 0.9213, 0.4465, 0.2884], ["O", 0.8304, 0.9705, 0.88], ["Sc", 0.4211, 0.2927, 0.3646], ["O", 0.6757, 0.5155, 0.467], ["O", 0.1665, 0.9305, 0.5635], ["O", 0.9568, 0.0104, 0.6901], ["O", 0.5579, 0.1563, 0.7017], ["Si", 0.1979, 0.4574, 0.7968], ["Si", 0.087, 0.1413, 0.3768], ["O", 0.3872, 0.0322, 0.8871], ["O", 0.7924, 0.722, 0.3048], ["O", 0.9182, 0.4684, 0.4849], ["O", 0.473, 0.0562, 0.8], ["Sc", 0.597, 0.0109, 0.7386], ["Si", 0.8687, 0.1116, 0.5458], ["Si", 0.436, 0.8198, 0.6268], ["O", 0.7307, 0.755, 0.4228], ["Si", 0.828, 0.4276, 0.6308], ["O", 0.3246, 0.4052, 0.6669], ["Sc", 0.5157, 0.6351, 0.3957], ["O", 0.7954, 0.5551, 0.6184], ["O", 0.0582, 0.9906, 0.3971], ["Si", 0.1929, 0.1848, 0.784], ["Si", 0.4227, 0.1492, 0.8397], ["Si", 0.7991, 0.6607, 0.443], ["O", 0.3802, 0.2115, 0.6371], ["O", 0.5735, 0.6784, 0.811], ["O", 0.6638, 0.6894, 0.641], ["O", 0.9282, 0.7932, 0.8023], ["O", 0.0123, 0.6178, 0.7518], ["O", 0.3009, 0.7046, 0.6589], ["O", 0.5577, 0.9491, 0.6591], ["O", 0.5092, 0.7509, 0.4609], ["Sc", 0.2521, 0.7244, 0.329], ["Sc", 0.9858, 0.5274, 0.4108], ["Sc", 0.9506, 0.3962, 0.7419], ["O", 0.2786, 0.3094, 0.5093], ["O", 0.8518, 0.095, 0.6097], ["O", 0.1159, 0.2529, 0.4248], ["Sc", 0.6418, 0.3139, 0.7543], ["O", 0.0349, 0.3658, 0.8145], ["Sc", 0.6118, 0.5263, 0.8318], ["O", 0.2064, 0.4517, 0.5833], ["O", 0.5001, 0.2205, 0.5194], ["O", 0.9368, 0.7492, 0.4781], ["O", 0.7183, 0.0561, 0.5138], ["Sc", 0.1925, 0.9236, 0.3969], ["O", 0.9834, 0.4906, 0.2295], ["H", 0.9306, 0.4291, 0.2007], ["H", 0.1762, 0.9095, 0.2903], ["H", 0.3551, 0.7643, 0.2253], ["H", 0.8892, 0.795, 0.3071], ["H", 0.7556, 0.968, 0.9012], ["H", 0.7453, 0.2392, 0.8954], ["H", 0.8194, 0.8768, 0.8815], ["H", 0.826, 0.6491, 0.8916]]}, "definitions": "The barrier for holes is the channel's valence edge less the insulator's, and that for electrons is the insulator's conduction edge less the channel's. By our own rule, the glass's valence edge passes over one filled level for every 20 anions, which in oxides usually puts it 0.2 to 0.7 eV under the highest, and with nitrogen can put it further. Its conduction edge passes over up to as many empty levels that are spread over fewer than ten atoms.", "run_times": ["r²SCAN and HSE06 on the channel in our DFT code, 2 runs (3 to 12 atoms): 8 to 30 s each on 16 vCPUs (AMD EPYC, Intel Xeon).", "melt, quench and vibrations of the glass with PET-MAD, 6 runs (110 atoms): 1,724 to 2,504 s each on 4 vCPUs (AMD EPYC).", "r²SCAN relaxation of the glass in our DFT code, 6 runs (110 atoms): 144 to 370 s each on 16 vCPUs (AMD EPYC, Intel Xeon).", "levels of the glass in our DFT code, once with HSE06 and twice with dielectric-dependent PBE0, 6 runs (110 atoms): 204 to 1,012 s each on 16 vCPUs (AMD EPYC).", "melt and quench of the film with PET-MAD, 16 runs (133 atoms): 1,835 to 2,863 s each on 4 vCPUs (AMD EPYC).", "relaxation of the sheet on the film with PET-MAD and D3, 16 runs (169 atoms): 465 to 629 s each on 4 vCPUs (AMD EPYC).", "r²SCAN+rVV10 relaxation of the stack in our DFT code, 16 runs (169 atoms): 57 to 307 s each on 16 vCPUs (AMD EPYC, Intel Xeon)."]}